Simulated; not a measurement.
{"formula": "ZrAuAl", "space_group": "P-6m2", "property": "orbital make-up of the electronic states", "method": {"name": "r²SCAN, with Löwdin's projections of the states", "program": "our DFT code", "known_error": "In our tests on 61 crystals, our DFT code and VASP agreed within 0.05 eV on a centre and 1 point on a share nine times in ten, but another choice of orbitals often changes a share by 10 to 60% of itself, and typically moves a centre by 0.1 eV, or by 0.3 for an early metal's d and 0.7 for a metal's p."}, "notes": ["Our DFT code projects the states on free atoms' orbitals, made orthogonal by Löwdin's method, and our own script averages over energy, so counts and shares are approximate.", "A shell's centre is the mean energy of the middle 80% of its filled states, over all its element's atoms, and its marks are the means around their 10% and 90% points. Its count includes its share of the bonds, so a formally empty shell has one too.", "Energies are from the Fermi level, and states are counted down to −12 eV, or −17 for Zr 4d and Al 3p. A shell may have gaps between its marks, so its centre is a mean and needn't be a level. Weight in a distant band can pull a mark far out, and the centre too.", "Densities of states are of both spins, and are converged to about 5%, except beside narrow peaks and in dips. Those at the Fermi level are averaged over about 0.1 eV, so beside a steep edge they take in its tail.", "The rest of the states lies in shells that aren't named, such as most elements' outer s, or in no orbital, as between the atoms. Most metals' empty p shells aren't projected on, so their neighbours' counts and shares take in part of that weight.", "These states are calculated without spin–orbit coupling, which would split Au 5d."], "caution": "The crystal's structure or ground state is in some doubt; see the notes after the results.", "values": {"filled_shells": {"Zr 4d": {"electrons_per_atom": 3.1, "centre_eV": -2.06, "lower_mark_eV": -6.1, "upper_mark_eV": -0.2}, "Au 5d": {"electrons_per_atom": 9.5, "centre_eV": -5.42, "lower_mark_eV": -6.3, "upper_mark_eV": -3.8}, "Al 3p": {"electrons_per_atom": 2.5, "centre_eV": -2.85, "lower_mark_eV": -6.5, "upper_mark_eV": -0.6}}, "states_at_the_fermi_level_per_eV_per_atom": 0.49, "mean_states_per_eV_per_atom_in_ranges_from_the_fermi_level": {"−1.5 to 0 eV": 0.67, "−0.3 to 0 eV": 0.71, "0 to 0.3 eV": 0.43, "0 to 1.5 eV": 0.41}, "shares_at_the_fermi_level_percent": {"Zr 4d": 70, "Al 3p": 14, "Au 5d": 7, "the rest": 9}, "states_at_the_fermi_level_per_eV_per_atom_of_its_element": {"Zr 4d": 1.04, "Au 5d": 0.1, "Al 3p": 0.21}}, "structure": {"cell": {"a": 4.425, "c": 3.266}, "sites": [["Zr", "1a", 0, 0, 0], ["Au", "1d", "1/3", "2/3", 0.5], ["Al", "1f", "2/3", "1/3", 0.5]], "relaxed_in": "r²SCAN", "starting_structure": "a calculated one from the Open Quantum Materials Database"}, "ground_state": {"method": "r²SCAN", "program": "our DFT code", "energy_above_hull_meV_per_atom": 8, "magnetic_order": "none"}, "notes_on_the_results": {"notes": ["Within 1.5 eV of the Fermi level the density of states, per eV and atom and averaged over about 0.1 eV, is highest (0.90) at −0.30 eV. It stays above half of that from −1.93 to +0.08 eV, which reaches beyond those 1.5 eV. Within 1.5 eV of the Fermi level it is lowest (0.32) at +0.55 eV.", "The remaining notes are on the crystal's structure and ground state.", "The crystal lies 8 meV per atom above another structure of this formula, one from Alexandria in space group Pnma."]}, "run_times": {"this_property": ["Our DFT code, r²SCAN single point with density of states (3 atoms, 891 k-points, 5,780-point k-mesh for the density of states): 17 s on 4 vCPUs (AMD EPYC)."]}}